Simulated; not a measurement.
{"formula": "SiAsCl", "space_group": "R3m", "property": "band gap", "method": {"name": "HSE06, without phonons or spin–orbit coupling, but for the values that name the coupling", "program": "dft", "known_error": "In our tests on 150 semiconductors to which it gave 1 to 4 eV, HSE06 missed the measured gap by 0.3 eV on average, and was up to about 1 eV too narrow in ionic ones."}, "notes": ["HSE06's band edges were sought on its k-mesh, at points where the ground state's bands lie at or near their edges, and where its own levels pointed to a narrower gap. So a place that symmetry doesn't fix is usually taken from those bands, and is only rough.", "In our tests on 16 gaps under 4 eV, HSE06 with the coupling was 0.2 eV narrower than measured on average, and it can be 1 eV narrower in an ionic crystal.", "Coordinates of k are in the reciprocal axes of the conventional cell."], "structure": {"cell": {"a": 3.67, "c": 18.979}, "sites": [["Si", "3a", 0, 0, 0], ["As", "3a", 0, 0, 0.3888], ["Cl", "3a", 0, 0, 0.8919]], "relaxed_in": "r²SCAN+rVV10", "starting_structure": "a calculated one from the Alexandria database"}, "values": {"band_gap_eV": 2.67, "gap_type": "indirect", "valence_top_at": "Γ", "conduction_bottom_at": "near k = (0, 0.46, 1.03)", "least_direct_gap_eV": 3.23, "least_direct_gap_at": "zone-boundary point k = (0, 0.5, 1)", "band_gap_with_spin_orbit_eV": 2.59}, "ground_state": {"method": "r²SCAN+rVV10", "program": "dft", "energy_above_hull_meV_per_atom": 39, "band_gap_eV": 2.25, "magnetic_order": "none"}, "notes_on_the_results": {"notes": ["The gap with spin–orbit coupling is HSE06's, less the 0.08 eV that the coupling takes from the gap in r²SCAN on this structure.", "The remaining notes are on the crystal's structure and ground state.", "The crystal's relaxation began in space group Cm with 3 atoms in the primitive cell, and ended within 0.03 Å of the higher symmetry of space group R3m."]}, "run_times": {"this_property": ["HSE06 single point with band energies (3 atoms, 108 k-points, bands at 9 k-points): 13 s on 16 vCPUs (Intel Xeon).", "r²SCAN single point, 2 runs (3 atoms): 5 s (108 k-points) and 12 s (500 k-points) on 4 vCPUs (Intel Xeon).", "r²SCAN single point with band energies, 3 runs (3 atoms, 108 k-points): from 7 s (bands at 46 k-points) to 12 s (bands at 232 k-points) on 4 vCPUs (Intel Xeon), summing to 26 s.", "r²SCAN+SOC single point with band energies (3 atoms, 108 k-points, with a search for the band edges over many further k-points): 24 s on 4 vCPUs (Intel Xeon).", "Together these used 7.9 vCPU-minutes.", "Of these, the runs added for a study of the band edges with spin–orbit coupling (methods run: r²SCAN, r²SCAN+SOC) used 4.5 vCPU-minutes.", "A calculation may also rest on runs that weren't added for it."]}}